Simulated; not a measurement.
{"formula": "LaAuOS", "space_group": "Cmme", "property": "effective masses", "method": {"name": "r²SCAN without spin–orbit coupling or phonons, as the bare bands' conductivity masses, averaged over each edge's carriers at 300 K", "program": "The DFT code and BoltzTraP2 26.3.1", "known_error": "In our tests against HSE06 with spin–orbit coupling, r²SCAN's mean masses were 8% off for the electrons of 12 semiconductors and 13% off for the holes of nine, which were mostly too light."}, "notes": ["A carrier's mass is the harmonic mean over directions.", "The distance to the next band is the least at one k-point, among the states within 0.1 eV of the edge.", "Spin–orbit coupling on its heavy atoms can change the masses markedly.", "Coordinates of k are in the reciprocal axes of the conventional cell.", "The remaining notes are on the crystal's structure and ground state.", "In our tests on compounds of Rh, Ir, Pd, Pt or Au with oxygen or a halogen, the gap in r²SCAN was typically 30 to 50% narrower than HSE06's, which may itself be too wide.", "With spin–orbit coupling a gap in r²SCAN is usually too narrow, so it needn't be nearer the real one than the gap without."], "structure": {"cell": {"a": 5.86, "b": 5.868, "c": 9.093}, "sites": [["La", "4g", 0, 0.25, 0.3678], ["Au", "4e", 0.25, 0.25, 0], ["O", "4b", 0.25, 0, 0.5], ["S", "4g", 0, 0.25, 0.7951]], "relaxed_in": "r²SCAN", "starting_structure": "a calculated one from the Open Quantum Materials Database"}, "values": {"electron_mass_mₑ": 0.9, "electron_masses_by_direction_mₑ": {"along a": 0.5, "along b": 1.2, "along c": 2.0}, "electron_density_of_states_mass_mₑ": 1.2, "effective_density_of_conduction_states_at_300_K_per_cm3": 3.4e+19, "conduction_bottom_at": "Γ", "distance_to_the_next_conduction_band_eV": 0.75, "hole_mass_mₑ": 0.37, "hole_masses_by_direction_mₑ": {"along a": 0.22, "along b": 0.34, "along c": 1.9}, "hole_density_of_states_mass_mₑ": 0.48, "effective_density_of_valence_states_at_300_K_per_cm3": 8.5e+18, "valence_top_at": "zone-boundary point k = (0, 0, 0.5)", "distance_to_the_next_valence_band_eV": 0.85}, "ground_state": {"method": "r²SCAN", "program": "dft", "energy_above_hull_meV_per_atom": 0, "magnetic_order": "none"}, "run_times": {"this_property": ["r²SCAN single point with band energies (8 atoms, 64 k-points, bands at 62 k-points): 14 s on 4 vCPUs (AMD EPYC).", "r²SCAN single point with band energies, 5 runs (8 atoms, 64 k-points): from 7 s (bands at 250 k-points) to 10 s (bands at 320 k-points) on 16 vCPUs (AMD EPYC), summing to 45 s.", "BoltzTraP2, band interpolation and Boltzmann transport (8 atoms, 2 bands, 739 irreducible k-points): 25 s on 4 vCPUs (AMD EPYC).", "Together these used 15 vCPU-minutes."]}}